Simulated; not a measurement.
{"formula": "Pb2(OH)2BrCl", "space_group": "Cm", "property": "effective masses", "method": {"name": "r²SCAN without spin–orbit coupling or phonons, as the bare bands' conductivity masses, averaged over each edge's carriers at 300 K", "program": "The DFT code and BoltzTraP2 26.3.1", "known_error": "Without spin–orbit coupling, masses in compounds of Tl, Pb, Bi, Po or At can be far off, and in our tests on two lead chalcogenides were about four times the measured ones or more."}, "notes": ["A carrier's mass is the harmonic mean over directions.", "The distance to the next band is the least at one k-point, among the states within 0.1 eV of the edge.", "Spin–orbit coupling on its heavy atoms can change the masses markedly.", "Coordinates of k are in the reciprocal axes of the conventional cell.", "The remaining notes are on the crystal's structure and ground state.", "The gap in r²SCAN is typically 20 to 30% too narrow, by our tests.", "With spin–orbit coupling a gap in r²SCAN is usually too narrow, so it needn't be nearer the real one than the gap without."], "structure": {"cell": {"a": 11.16, "b": 4.069, "c": 7.395, "beta": 117.39}, "sites": [["Pb", "2a", 0, 0, 0], ["Pb", "2a", 0.3459, 0, 0.4904], ["O", "2a", 0.3772, 0, 0.8309], ["O", "2a", 0.9683, 0, 0.6552], ["H", "2a", 0.048, 0, 0.6349], ["H", "2a", 0.2958, 0, 0.8465], ["Br", "2a", 0.738, 0, 0.0506], ["Cl", "2a", 0.6045, 0, 0.4371]], "relaxed_in": "r²SCAN", "starting_structure": "a calculated one from the Open Quantum Materials Database"}, "values": {"electron_mass_mₑ": 0.43, "electron_masses_by_direction_mₑ": {"along a": 0.26, "along b": 0.41, "normal to the ab plane": 1.6}, "electron_density_of_states_mass_mₑ": 0.78, "effective_density_of_conduction_states_at_300_K_per_cm3": 1.7e+19, "conduction_bottom_at": "near k = (1.01, 0, −0.35)", "distance_to_the_next_conduction_band_eV": 0.38, "hole_mass_mₑ": 1.2, "hole_masses_by_direction_mₑ": {"along a": 0.49, "along b": 3.3, "normal to the ab plane": 11}, "hole_density_of_states_mass_mₑ": 4.5, "effective_density_of_valence_states_at_300_K_per_cm3": 2.4e+20, "valence_top_at": "near k = (1.01, 0, −0.35)", "distance_to_the_next_valence_band_eV": 0.32}, "ground_state": {"method": "r²SCAN", "program": "dft", "energy_above_hull_meV_per_atom": 5, "magnetic_order": "none"}, "run_times": {"this_property": ["r²SCAN single point with band energies, 2 runs (8 atoms, 60 k-points): 5 s (bands at 2 k-points) and 22 s (bands at 112 k-points) on 4 vCPUs.", "r²SCAN single point with band energies, 4 runs (8 atoms, 60 k-points): from 5 s (bands at 266 k-points) to 21 s (bands at 320 k-points) on 16 vCPUs, summing to 54 s.", "BoltzTraP2, band interpolation and Boltzmann transport (8 atoms, 4 bands, 607 irreducible k-points): 11 s on 4 vCPUs (AMD EPYC).", "Together these used 17 vCPU-minutes."]}}